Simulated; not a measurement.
{"series": "Wet etching by water, with 3 further water molecules: Si–H, with H or F on the centre", "what_changes": "the number of F groups on the centre", "about": "These values are gathered from the members' own records, and the series may have further members that aren't given here. A pair of members is compared in the methods that have both. The methods disagree on it if two put it in opposite orders, each by more than any stated margin, and it's otherwise too close to tell if one is within that margin. Signs are counted likewise. A percentage is null where the mean size is within the margin. Agreement between methods doesn't show that they're right.", "quantities": [{"quantity": "the free-energy barrier at 25 °C, in kJ/mol, as the largest rise from the separate reactants, their complex or an intermediate", "methods_and_checks": ["Each cluster is a free molecule, whose name gives the bond that breaks after a dash, or as atoms 1 and 2 of its SMILES, and one step's rate isn't a film's etch rate. The functionals' values are def2-TZVPD single points by PySCF 2.15.1, in SMD water unless another continuum is named, on B3LYP-D4's structures, which a learned potential proposed, and with B3LYP-D4's vibrations. Any CCSD(T) is Psi4 1.11's DLPNO, with MP2's correction to the basis limit and ωB97M-V's solvation. The separate reactants are the cluster alone, and the etchant with its waters, each at 1 mol/L but for water, which is pure. Every method's barrier is along the path whose top is the lowest found by ωB97M-V, though it may start from a minimum beside that path, and every method's highest free energy is on that same path, which needn't be the lowest by the other methods. These calculations missed their check against measurements. ωB97M-V's barriers are 13 kJ/mol (17%) off on average for molecules in water, and order 49 of 53 clearly different pairs rightly, but its differences are about as far off as the measured ones are large. Against films' etch rates it's 27 kJ/mol (30%) off for Si, Ge and their compounds, and 44 (54%) too low for metals' oxides. It orders only 24 of 35 clear pairs of films rightly, and wrongly makes nitride faster than silica in dilute HF, and Ge slower than Si in H₂O₂."], "members": [{"member": "SiH₃–H", "note": "Direct.", "ωB97M-V": 130.1, "PBE0-D3(BJ)": 117.8, "r²SCAN-D4": 110.5, "LC-ωPBE-D3(BJ)": 126.4, "CCSD(T)": 144.6, "ωB97M-V in C-PCM": 137.9}, {"member": "SiH₂F–H", "note": "Associative.", "ωB97M-V": 73.7, "PBE0-D3(BJ)": 61.8, "r²SCAN-D4": 51.7, "LC-ωPBE-D3(BJ)": 70.9, "CCSD(T)": 83.7, "ωB97M-V in C-PCM": 78.8}, {"member": "SiHF₂–H", "note": "Associative. Its record lists a doubt.", "ωB97M-V": 66.2, "PBE0-D3(BJ)": 56.3, "r²SCAN-D4": 45.4, "LC-ωPBE-D3(BJ)": 65.7, "CCSD(T)": 76.0, "ωB97M-V in C-PCM": 75.6}, {"member": "SiF₃–H", "note": "Associative.", "ωB97M-V": 64.2, "PBE0-D3(BJ)": 54.6, "r²SCAN-D4": 40.9, "LC-ωPBE-D3(BJ)": 61.9, "CCSD(T)": 74.6, "ωB97M-V in C-PCM": 70.5}], "agreement": {"margin": 4.0, "all methods": {"on_each_member's_sign": {"agree": 4, "disagree": 0}, "on_each_pair's_order": {"agree": 4, "disagree": 0, "too_close_to_tell": 2}}, "PBE0-D3(BJ) against ωB97M-V": {"on_each_member's_sign": {"agree": 4, "disagree": 0}, "on_each_pair's_order": {"agree": 5, "disagree": 0, "too_close_to_tell": 1}, "mean_difference": -10.9, "mean_absolute_difference_as_percent_of_the_mean_size": 13.1, "mean_absolute_difference_in_changes_between_members_as_percent_of_their_mean_size": 4.9}, "r²SCAN-D4 against ωB97M-V": {"on_each_member's_sign": {"agree": 4, "disagree": 0}, "on_each_pair's_order": {"agree": 5, "disagree": 0, "too_close_to_tell": 1}, "mean_difference": -21.4, "mean_absolute_difference_as_percent_of_the_mean_size": 25.6, "mean_absolute_difference_in_changes_between_members_as_percent_of_their_mean_size": 6.0}, "LC-ωPBE-D3(BJ) against ωB97M-V": {"on_each_member's_sign": {"agree": 4, "disagree": 0}, "on_each_pair's_order": {"agree": 5, "disagree": 0, "too_close_to_tell": 1}, "mean_difference": -2.32, "mean_absolute_difference_as_percent_of_the_mean_size": 2.8, "mean_absolute_difference_in_changes_between_members_as_percent_of_their_mean_size": 4.9}, "CCSD(T) against ωB97M-V": {"on_each_member's_sign": {"agree": 4, "disagree": 0}, "on_each_pair's_order": {"agree": 5, "disagree": 0, "too_close_to_tell": 1}, "mean_difference": 11.2, "mean_absolute_difference_as_percent_of_the_mean_size": 13.4, "mean_absolute_difference_in_changes_between_members_as_percent_of_their_mean_size": 7.1}, "ωB97M-V in C-PCM against ωB97M-V": {"on_each_member's_sign": {"agree": 4, "disagree": 0}, "on_each_pair's_order": {"agree": 4, "disagree": 0, "too_close_to_tell": 2}, "mean_difference": 7.15, "mean_absolute_difference_as_percent_of_the_mean_size": 8.6, "mean_absolute_difference_in_changes_between_members_as_percent_of_their_mean_size": 7.0}}}, {"quantity": "the path's highest free energy above the separate reactants at 25 °C, in kJ/mol", "methods_and_checks": ["Each cluster is a free molecule, whose name gives the bond that breaks after a dash, or as atoms 1 and 2 of its SMILES, and one step's rate isn't a film's etch rate. The functionals' values are def2-TZVPD single points by PySCF 2.15.1, in SMD water unless another continuum is named, on B3LYP-D4's structures, which a learned potential proposed, and with B3LYP-D4's vibrations. Any CCSD(T) is Psi4 1.11's DLPNO, with MP2's correction to the basis limit and ωB97M-V's solvation. The separate reactants are the cluster alone, and the etchant with its waters, each at 1 mol/L but for water, which is pure. Every method's barrier is along the path whose top is the lowest found by ωB97M-V, though it may start from a minimum beside that path, and every method's highest free energy is on that same path, which needn't be the lowest by the other methods. These calculations missed their check against measurements. ωB97M-V's barriers are 13 kJ/mol (17%) off on average for molecules in water, and order 49 of 53 clearly different pairs rightly, but its differences are about as far off as the measured ones are large. Against films' etch rates it's 27 kJ/mol (30%) off for Si, Ge and their compounds, and 44 (54%) too low for metals' oxides. It orders only 24 of 35 clear pairs of films rightly, and wrongly makes nitride faster than silica in dilute HF, and Ge slower than Si in H₂O₂."], "members": [{"member": "SiH₃–H", "ωB97M-V": 130.1, "PBE0-D3(BJ)": 117.8, "r²SCAN-D4": 110.5, "LC-ωPBE-D3(BJ)": 126.4, "CCSD(T)": 144.6, "ωB97M-V in C-PCM": 137.9}, {"member": "SiH₂F–H", "ωB97M-V": 73.7, "PBE0-D3(BJ)": 61.8, "r²SCAN-D4": 51.7, "LC-ωPBE-D3(BJ)": 70.9, "CCSD(T)": 83.7, "ωB97M-V in C-PCM": 78.8}, {"member": "SiHF₂–H", "ωB97M-V": 66.2, "PBE0-D3(BJ)": 56.3, "r²SCAN-D4": 45.4, "LC-ωPBE-D3(BJ)": 65.7, "CCSD(T)": 76.0, "ωB97M-V in C-PCM": 75.6}, {"member": "SiF₃–H", "ωB97M-V": 64.2, "PBE0-D3(BJ)": 54.6, "r²SCAN-D4": 40.9, "LC-ωPBE-D3(BJ)": 61.9, "CCSD(T)": 74.6, "ωB97M-V in C-PCM": 70.5}], "agreement": {"margin": 4.0, "all methods": {"on_each_member's_sign": {"agree": 4, "disagree": 0}, "on_each_pair's_order": {"agree": 4, "disagree": 0, "too_close_to_tell": 2}}, "PBE0-D3(BJ) against ωB97M-V": {"on_each_member's_sign": {"agree": 4, "disagree": 0}, "on_each_pair's_order": {"agree": 5, "disagree": 0, "too_close_to_tell": 1}, "mean_difference": -10.9, "mean_absolute_difference_as_percent_of_the_mean_size": 13.1, "mean_absolute_difference_in_changes_between_members_as_percent_of_their_mean_size": 4.9}, "r²SCAN-D4 against ωB97M-V": {"on_each_member's_sign": {"agree": 4, "disagree": 0}, "on_each_pair's_order": {"agree": 5, "disagree": 0, "too_close_to_tell": 1}, "mean_difference": -21.4, "mean_absolute_difference_as_percent_of_the_mean_size": 25.6, "mean_absolute_difference_in_changes_between_members_as_percent_of_their_mean_size": 6.0}, "LC-ωPBE-D3(BJ) against ωB97M-V": {"on_each_member's_sign": {"agree": 4, "disagree": 0}, "on_each_pair's_order": {"agree": 5, "disagree": 0, "too_close_to_tell": 1}, "mean_difference": -2.32, "mean_absolute_difference_as_percent_of_the_mean_size": 2.8, "mean_absolute_difference_in_changes_between_members_as_percent_of_their_mean_size": 4.9}, "CCSD(T) against ωB97M-V": {"on_each_member's_sign": {"agree": 4, "disagree": 0}, "on_each_pair's_order": {"agree": 5, "disagree": 0, "too_close_to_tell": 1}, "mean_difference": 11.2, "mean_absolute_difference_as_percent_of_the_mean_size": 13.4, "mean_absolute_difference_in_changes_between_members_as_percent_of_their_mean_size": 7.1}, "ωB97M-V in C-PCM against ωB97M-V": {"on_each_member's_sign": {"agree": 4, "disagree": 0}, "on_each_pair's_order": {"agree": 4, "disagree": 0, "too_close_to_tell": 2}, "mean_difference": 7.15, "mean_absolute_difference_as_percent_of_the_mean_size": 8.6, "mean_absolute_difference_in_changes_between_members_as_percent_of_their_mean_size": 7.0}}}, {"quantity": "the free energy of the whole reaction with the neutral reagent, between separate molecules with no explicit water at 25 °C, in kJ/mol", "methods_and_checks": ["Each cluster is a free molecule, whose name gives the bond that breaks after a dash, or as atoms 1 and 2 of its SMILES, and one step's rate isn't a film's etch rate. The functionals' values are def2-TZVPD single points by PySCF 2.15.1, in SMD water unless another continuum is named, on B3LYP-D4's structures, which a learned potential proposed, and with B3LYP-D4's vibrations. Any CCSD(T) is Psi4 1.11's DLPNO, with MP2's correction to the basis limit and ωB97M-V's solvation. The separate reactants are the cluster alone, and the etchant with its waters, each at 1 mol/L but for water, which is pure.", "Against eight measured equilibria, ωB97M-V's net reactions are 28 kJ/mol (109%) too favourable for the four in which HF replaces a borate's OH, and 6 (47%) off on average for the rest."], "members": [{"member": "SiH₃–H", "ωB97M-V": -55.1, "PBE0-D3(BJ)": -47.9, "r²SCAN-D4": -58.9, "LC-ωPBE-D3(BJ)": -51.0, "CCSD(T)": -54.7, "ωB97M-V in C-PCM": -62.5}, {"member": "SiH₂F–H", "ωB97M-V": -85.7, "PBE0-D3(BJ)": -78.7, "r²SCAN-D4": -91.1, "LC-ωPBE-D3(BJ)": -81.3, "CCSD(T)": -84.7, "ωB97M-V in C-PCM": -93.3}, {"member": "SiHF₂–H", "ωB97M-V": -96.4, "PBE0-D3(BJ)": -89.7, "r²SCAN-D4": -103.0, "LC-ωPBE-D3(BJ)": -92.0, "CCSD(T)": -95.5, "ωB97M-V in C-PCM": -104.1}, {"member": "SiF₃–H", "ωB97M-V": -84.9, "PBE0-D3(BJ)": -79.1, "r²SCAN-D4": -93.1, "LC-ωPBE-D3(BJ)": -80.9, "CCSD(T)": -85.4, "ωB97M-V in C-PCM": -92.8}], "agreement": {"margin": 4.0, "all methods": {"on_each_member's_sign": {"agree": 4, "disagree": 0}, "on_each_pair's_order": {"agree": 5, "disagree": 0, "too_close_to_tell": 1}}, "PBE0-D3(BJ) against ωB97M-V": {"on_each_member's_sign": {"agree": 4, "disagree": 0}, "on_each_pair's_order": {"agree": 5, "disagree": 0, "too_close_to_tell": 1}, "mean_difference": 6.68, "mean_absolute_difference_as_percent_of_the_mean_size": 8.3, "mean_absolute_difference_in_changes_between_members_as_percent_of_their_mean_size": 3.6}, "r²SCAN-D4 against ωB97M-V": {"on_each_member's_sign": {"agree": 4, "disagree": 0}, "on_each_pair's_order": {"agree": 5, "disagree": 0, "too_close_to_tell": 1}, "mean_difference": -6.0, "mean_absolute_difference_as_percent_of_the_mean_size": 7.5, "mean_absolute_difference_in_changes_between_members_as_percent_of_their_mean_size": 11.5}, "LC-ωPBE-D3(BJ) against ωB97M-V": {"on_each_member's_sign": {"agree": 4, "disagree": 0}, "on_each_pair's_order": {"agree": 5, "disagree": 0, "too_close_to_tell": 1}, "mean_difference": 4.23, "mean_absolute_difference_as_percent_of_the_mean_size": 5.2, "mean_absolute_difference_in_changes_between_members_as_percent_of_their_mean_size": 1.2}, "CCSD(T) against ωB97M-V": {"on_each_member's_sign": {"agree": 4, "disagree": 0}, "on_each_pair's_order": {"agree": 5, "disagree": 0, "too_close_to_tell": 1}, "mean_difference": 0.45, "mean_absolute_difference_as_percent_of_the_mean_size": 0.9, "mean_absolute_difference_in_changes_between_members_as_percent_of_their_mean_size": 4.0}, "ωB97M-V in C-PCM against ωB97M-V": {"on_each_member's_sign": {"agree": 4, "disagree": 0}, "on_each_pair's_order": {"agree": 5, "disagree": 0, "too_close_to_tell": 1}, "mean_difference": -7.65, "mean_absolute_difference_as_percent_of_the_mean_size": 9.5, "mean_absolute_difference_in_changes_between_members_as_percent_of_their_mean_size": 1.3}}}]}